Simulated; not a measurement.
{"formula": "Cu2ScGaO4", "space_group": "P-3m1", "property": "point defect", "of": {"defect": "Sc on Cu's site"}, "method": {"name": "r²SCAN supercell at one k-point, searched from several starting structures in PBEsol, relaxed in VASP, given its energies by single points in our DFT code, corrected for its size, and set against HSE06's band edges", "program": "VASP 6.6.1 for the supercells' structures, with our DFT code for their energies, our DFT code for the band edges and the permittivity, and pydefect 0.10.1 for the correction", "known_error": "This sort of defect wasn't checked systematically, but donors' levels deeper than 0.1 eV were 0.4 eV from measured ones on average, and anion vacancies' 0.6 eV; formation energies were 0.5 eV off for Schottky and Frenkel pairs, nearly all in halides, and a like calculation of neutral oxygen vacancies was 0.8 eV off. All those tests but the oxygen vacancies' had VASP's energies for the supercells, and not our DFT code's. The cells weren't relaxed again in our DFT code, which would usually change the energies only slightly. A capture's relaxation and emission peak are more sensitive to that."}, "notes": ["Charges from +2 to 0 were calculated, in a supercell of 96 atoms whose images lie 10.7 Å apart. There, at one mean-value k-point, away from Γ, VASP relaxed eleven defect structures with PBEsol, and then, with r²SCAN, the best at each charge that the defect held. A relaxation stops, often at its first step in the second functional, once it is predicted to gain under 4 meV more in the first or 8 meV in the second, and that gain is counted. One that runs out of steps may have up to 50 meV left. The size correction (after Kumagai and Oba) uses a static permittivity of 7.4 to 13.1 by axis.", "Where Sc has a partly filled d or f shell, its levels are less sure, since r²SCAN misplaces such a shell.", "O₂ is taken as no richer than at 1000 K and 1 bar, and all else is at 0 K.", "The remaining notes are on the crystal's structure and ground state.", "r²SCAN binds monovalent Cu in oxides too weakly against divalent Cu and the metal, by about 0.1 eV for each Cu atom in our test against measurement. So it makes Cu₂O unstable against CuO and Cu, though the real one is stable.", "r²SCAN puts Cu's and Ag's filled d levels too high, so such a compound's gap is typically 0.8 to 1.5 eV too narrow, and can close."], "caution": "Some of these results are doubtful; see the notes after them.", "structure": {"cell": {"a": 3.092, "c": 11.411}, "sites": [["Cu", "2d", "1/3", "2/3", 0.2538], ["Sc", "1a", 0, 0, 0], ["Ga", "1b", 0, 0, 0.5], ["O", "2d", "1/3", "2/3", 0.0937], ["O", "2d", "1/3", "2/3", 0.4154]], "relaxed_in": "r²SCAN", "starting_structure": "a calculated one from the Open Quantum Materials Database"}, "values": {"host_band_gap_eV": 2.52, "stable_charges": [2, 1, 0], "further_charges_may_be_stable": true, "transition_levels": [{"charges": "+2/+1", "above_valence_band_eV": 1.88, "below_conduction_band_eV": 0.64, "kind": "electron localised at the defect"}, {"charges": "+1/0", "above_valence_band_eV": null, "below_conduction_band_eV": null}], "formation_energy_with_fermi_level_at_valence_band_top_eV": {"+2": 1.92, "+1": 3.8, "0": null}, "formation_energy_with_fermi_level_in_mid_gap_eV": 4.44, "growth_for_these_energies": {"favours_the_defect": "most", "chemical_potentials_from_elements_at_0_K_eV": {"Sc": -7.33, "Cu": 0.0}, "in_equilibrium_with": ["the phases into which the crystal would decompose, in its place", "elemental Cu", "solid CuO from the Materials Project", "solid Sc₂O₃ from the Materials Project"]}, "unpaired_electrons": {"+2": 0, "+1": 1}, "capture_of_a_carrier": {"charge_before": 1, "captures": "hole", "zero_phonon_line_eV": 1.88, "relaxation_energy_eV": 0.43, "mean_phonon_energy_meV": 63, "huang_rhys_factor": null, "classical_barrier_to_nonradiative_capture_eV": 1.21, "emission_peak_if_radiative_eV": 1.45, "emission_width_at_300_K_eV": 0.42}}, "ground_state": {"method": "r²SCAN", "program": "our DFT code", "energy_above_hull_meV_per_atom": 38, "magnetic_order": "none"}, "notes_on_the_results": {"notes": ["Aligned by the mean electrostatic potential, HSE06's valence-band top lies 0.76 eV below r²SCAN's, and its conduction-band bottom 0.35 eV above r²SCAN's, whose gap is 1.41 eV with the supercell's settings. Unless it is said below, a deep level stays put while those edges move, so its depth changes by that edge's shift.", "The formation energies and levels are from single points in our DFT code with r²SCAN, at the same k-point, on the structures that VASP relaxed: the perfect cell's and the defect's at charges of +2, +1 and 0, and also as the trapped electron distorts it. The elements' energies are our DFT code's too, as the chemical potentials are. The structures, the spins, the orbitals that decide which states count, the band masses and the relaxation that follows a capture are VASP's. So are r²SCAN's own gap and band edges above.", "At the level (+2/+1) the electron is localised on a single Sc (one with 4 O neighbours). Its energy is taken from the orbital that it fills, in the distorted cell with that orbital empty, since r²SCAN would spread it out, and moves with the conduction-band bottom from r²SCAN to HSE06. The level (+1/0) isn't given: a further electron may well be held like the one before it, but this method can't show how deeply. It isn't known whether the defect can turn negative.", "At a charge of +2, it has 2 O at 1.94 to 2.04 Å, where Cu had 2 O at 1.84 Å, and lies 1.1 Å off the site. At a charge of +1 the defect has the localised electron. 55% of its orbital is on one Sc, with 11% on one Cu nearby. The Sc's 4 bonds to O, of 1.94 to 2.88 Å, change by between −0.01 and +1.15 Å. The Sc moves 1.40 Å relative to those neighbours.", "At a charge of 0 it or the atoms near it can rearrange, but the best such structure that was found misses being stable by 0.69 eV where it comes nearest: it has 2 O at 1.98 Å, where Cu had 2 O at 1.84 Å, and lies 0.9 Å off the site.", "These energies put the crystal 38 meV per atom above its competing phases of other formulas, so it is taken as level with them, which narrows the chemical potentials' range or fixes them.", "At a charge of +1 the defect can capture a hole from the valence-band top, which frees 1.88 eV. The atoms then move, and give 0.43 eV to phonons, so the emission peaks at 1.45 eV. Of that relaxation, 0.21 eV is the correction for the cell's size, mostly for the ions' polarisation beyond it. The motion and its forces are only those within the cell. By the forces that set off that motion, the phonons' mean energy is 63 meV, and so the Huang–Rhys factor is 6.9. That makes the band 0.39 eV wide at half its height in the cold, and 0.42 eV at 300 K. The two states' parabolas cross 1.2 eV up, which is the classical barrier to capture without light. Any error in HSE06's gap passes into these energies. Stiff modes rule the phonons' mean energy, and far softer ones may rule the atoms' motion, so that Huang–Rhys factor can't be trusted. In our tests in GaN, this method's emission peaks were 0.15 to 0.9 eV too low.", "These further numbers aren't settled. By r²SCAN's own states, at +2, +1 and 0, without the trapped one, (+1/0) lies 0.63 eV inside the conduction band. A carrier in a wide orbital is counted from its band edge there, and moves with it from r²SCAN to HSE06. The energy of so spread an electron depends on the cell. At its one k-point, the perfect crystal's lowest empty level lies 0.41 eV above the conduction-band bottom.", "These numbers aren't settled, and are only for information. With the Fermi level at the valence-band top, the formation energy came out at 6.26 eV or less at a charge of 0. A bound isn't a run's energy, but that of the next charge with a weakly bound carrier added.", "Only the nearest neighbours are listed, so longer bonds may be left out. HSE06 often makes so wide a gap too narrow, by a few tenths of an eV or, in the widest, by over 2 eV, so levels may lie further from one edge or both than is given, and one just inside the true gap may be missed. The edges' error also passes into the formation energies of charged states, and of those with a shallow or localised carrier."]}, "run_times": {"this_property": ["Our DFT code, r²SCAN single point (8 atoms, 144 k-points): 5 s on 4 vCPUs (AMD EPYC).", "Our DFT code, HSE06 single point with band energies (8 atoms, 225 k-points, bands at 3 k-points): 69 s on 16 vCPUs (AMD EPYC).", "Our DFT code, r²SCAN single point with band energies (8 atoms, 225 k-points, bands at 4 k-points): 9 s on 4 vCPUs (AMD EPYC).", "Our DFT code, r²SCAN DFPT Γ-point phonons, permittivity and Born charges with their ground state (8 atoms, 225 k-points, further k-points of its own for the field's response): 17 s on 16 vCPUs (AMD EPYC).", "pydefect, finite-size charge corrections, 13 runs: 2 to 5 s each on 4 vCPUs, summing to 36 s.", "Our DFT code, r²SCAN single point, 5 runs (96 atoms, 1 k-point): from 12 s to 75 s (spin-polarised, charged cell) on 4 vCPUs (Intel Xeon), summing to 3.5 min.", "Our DFT code, r²SCAN single point with band energies (8 atoms, 225 k-points, bands at 22 k-points): 8 s on 4 vCPUs (Intel Xeon).", "Its runs, timed or not, include those on the perfect crystal, and any on an element, but not those behind its hull of competing phases."]}}